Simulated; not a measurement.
{"formula": "ZnBeGe2N4", "space_group": "I-4", "property": "surface energy and band edges", "of": {"face": "(1 0 1)", "terminations": ["half a plane of Zn, with N at 0.53 Å beneath it as cut", "half a plane of Zn, with N at 0.48 Å beneath it as cut"]}, "method": {"name": "r²SCAN on a slab, with HSE06 for the band edges that are marked so", "program": "dft", "known_error": "In our tests on ten faces, ionisation energies were on average 0.4 eV off in HSE06 and 0.8 in r²SCAN, and up to 1.1 and 1.7 too low (MgO), and seven faces' affinities 0.3 and 0.4 eV off on average, and up to 0.9 and 1.2; the surface energy is untested."}, "notes": ["The band edges given are the crystal's own.", "Broken Ge–N bonds may be left dangling, and a face that rebonds can have a far lower energy and other band edges.", "The surface stress is rough: in our test on one face of a metal, it went from 0.8 to 1.9 N/m with the mesh and the thickness.", "The cut leaves half of one plane on each side, and a face that ends in a whole plane can have very different values.", "The cut breaks 9.5 Zn–N (2.00 Å), 4.7 Be–N (1.80 Å) and 4.7 Ge–N (1.87 Å) bonds per nm², for the two new faces together.", "The slab's two sides differ, so its energy and stress are their means, and any pair of numbers is in the order of the terminations.", "The slab is bare and stoichiometric. A learned potential (PET-OMat) chose its cut and starting positions, from which r²SCAN relaxed it, with its middle held. A reconstruction may have been missed.", "The remaining notes are on the crystal's structure and ground state.", "The gap in r²SCAN is typically 20 to 30% too narrow, by our tests."], "caution": "Some of these results are doubtful; see the notes after them.", "structure": {"cell": {"a": 4.352, "c": 8.648}, "sites": [["Zn", "2a", 0, 0, 0], ["Be", "2c", 0, 0.5, 0.25], ["Ge", "2b", 0, 0, 0.5], ["Ge", "2d", 0, 0.5, 0.75], ["N", "8g", 0.2286, 0.2429, 0.3658]], "relaxed_in": "r²SCAN", "starting_structure": "a calculated one from the Open Quantum Materials Database", "slab": {"atoms": 80, "thickness_A": 19.4, "surface_cell": {"a": 5.31, "b": 8.13, "gamma": 102.4}}}, "values": {"mean_surface_energy_J_per_m2": 2.63, "ionisation_energy_eV": [6.13, 6.03], "electron_affinity_eV": [3.22, 3.13], "ionisation_energy_hse06_eV": [6.53, 6.42], "electron_affinity_hse06_eV": [2.7, 2.6], "work_function_eV": [5.37, 5.28], "mean_tensile_surface_stress_averaged_over_directions_N_per_m": 0.3, "outer_atoms_move_out_from_slab_middle_A": [{"Zn": -0.26}, {"Zn": -0.2}]}, "ground_state": {"method": "r²SCAN", "program": "dft", "energy_above_hull_meV_per_atom": 38, "magnetic_order": "none"}, "notes_on_the_results": {"notes": ["The slab has no gap, because its faces have states of their own or charge passes between them. Moments or a larger reconstruction could open a gap and lower the energy.", "HSE06 was run on a mesh that is coarse for a slab with no gap, so its band edges are less sure."]}, "run_times": {"this_property": ["The learned potential PET-OMat, first guess at the structure, which DFT may not use (8 atoms): 13 s on 4 vCPUs (Intel Xeon).", "The learned potential PET-OMat, screening and relaxations of candidate slabs, 4 runs (at most 128 atoms): from 87 s (1 face) to 10 min (14 faces) on 16 vCPUs, summing to 17 min.", "r²SCAN single point, 16 runs: from 22 s (48 atoms, 16 k-points, cell with vacuum) to 4.7 min (80 atoms, 77 k-points, cell with vacuum) on 16 vCPUs, summing to 25 min.", "r²SCAN single point, 8 runs: from 6 s (8 atoms, 128 k-points) to 84 s (32 atoms, 16 k-points, cell with vacuum) on 4 vCPUs, summing to 4.2 min.", "r²SCAN relaxation in a fixed cell, 5 runs (cell with vacuum): from 14 s (32 atoms, 16 k-points, 5 steps) to 3.9 min (80 atoms, 35 k-points, 5 steps) on 16 vCPUs (AMD EPYC), summing to 6.9 min.", "r²SCAN single point with band energies (48 atoms, 16 k-points, bands at 38 k-points, cell with vacuum): 63 s on 16 vCPUs (AMD EPYC).", "r²SCAN single point with band energies, 2 runs (8 atoms, bands at 1 k-point): 6 s (128 k-points) and 7 s (75 k-points) on 4 vCPUs (AMD EPYC).", "HSE06 single point (8 atoms, 128 k-points): 5 s on 16 vCPUs (AMD EPYC).", "HSE06 single point, 2 runs (cell with vacuum): 2.7 min (32 atoms, 9 k-points) and 23 min (48 atoms, 12 k-points) on 16 vCPUs (AMD EPYC).", "Together these used 21 vCPU-hours.", "These runs were for 5 cuts of its faces together."]}}